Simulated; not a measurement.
{"series": "C between two crystals of Rh(111)", "what_changes": "its amount", "about": "These values are gathered from the members' own records, and the series may have further members that aren't given here. A pair of members is compared in the methods that have both. The methods disagree on it if two put it in opposite orders, each by more than any stated margin, and it's otherwise too close to tell if one is within that margin. Signs are counted likewise. A percentage is null where the mean size is within the margin. Agreement between methods doesn't show that they're right.", "quantities": [{"quantity": "the specific resistance at 300 K, in fΩ m²", "methods_and_checks": ["Landauer transmission at zero bias between perfect leads, by plane-wave DFT, with every method on one structure. The value is 1/G − (1/G₁ + 1/G₂)/2, where G₁ and G₂ are the ballistic conductances of the two leads alone. A join with foreign atoms is in the lowest form that was found with the conductors' faces free to rearrange, and not as a process would leave it. Leads of one conductor are aligned or twinned, so their clean join has no ordinary grain boundary and little or no resistance, whereas two conductors' has its own. Its values can differ twofold between nearly tied forms, or between repeats. This method missed its lab check. On sharp joins of 27 pairs of elemental metals, the main method differed from the resistances measured in cold, mostly sputtered multilayers by a factor of 1.8 on average, with 16 too high, and several off by over threefold. A magnet counted by a quarter of the sum of its two spins' resistances. Without the 4 pairs that mix most in those samples the mean factor was 1.6. Where two pairs' measurements differ by over 75%, it ordered them rightly 83% of the time. Through a layer of h-BN it was many orders of magnitude under the one measurement, whose transferred sheet may not have been in clean contact. We found no usable measurement for a conducting liner, a residue or a compound's join."], "members": [{"member": "about 3 C atoms per nm²", "note": "It has 3.6 per nm². From the bottom up, the repeat's layers of atoms around the C are 9 Rh / 9 Rh / 1 C / 9 Rh / 1 C / 9 Rh / 9 Rh, with 2.2, 1.2, 1.1, 1.1, 1.2 and 2.2 Å between their mean heights. The plane there that the fewest bonds between the leads' atoms cross has 93% as many as in the lower crystal, counting a bond as fading from 2.77 to 3.09 Å. Other forms, in r²SCAN: 0.148 (0.06 J/m² higher) and 0.175 (0.12 J/m² higher).", "r²SCAN": 0.124, "PBEsol": 0.123, "LAK": 0.127}, {"member": "about 7.5 C atoms per nm²", "note": "It has 7.1 per nm². From the bottom up, the repeat's layers of atoms around the C are 9 Rh / 9 Rh / 2 C / 9 Rh / 2 C / 9 Rh / 9 Rh, with 2.2, 1.2, 1.2, 1.2, 1.2 and 2.2 Å between their mean heights. The plane there that the fewest bonds between the leads' atoms cross has 72% as many as in the lower crystal, counting a bond as fading from 2.77 to 3.09 Å. Other forms, in r²SCAN: 0.369 (0.01 J/m² higher) and 0.292 (0.05 J/m² higher).", "r²SCAN": 0.38, "PBEsol": 0.378, "LAK": 0.384}, {"member": "about 12 C atoms per nm²", "note": "It has 12.4 per nm². From the bottom up, the repeat's layers of atoms around the C are 9 Rh / 9 Rh / 4 C / 9 Rh / 3 C / 9 Rh / 9 Rh, with 2.2, 1.3, 1.3, 1.3, 1.2 and 2.2 Å between their mean heights. The plane there that the fewest bonds between the leads' atoms cross has 29% as many as in the lower crystal, counting a bond as fading from 2.77 to 3.09 Å. Other forms, in r²SCAN: 0.59 (0.04 J/m² higher) and 0.882 (0.05 J/m² higher).", "r²SCAN": 0.615, "PBEsol": 0.612, "LAK": 0.622}], "agreement": {"margin": 0.02, "all methods": {"on_each_member's_sign": {"agree": 3, "disagree": 0}, "on_each_pair's_order": {"agree": 3, "disagree": 0}}, "PBEsol against r²SCAN": {"on_each_member's_sign": {"agree": 3, "disagree": 0}, "on_each_pair's_order": {"agree": 3, "disagree": 0}, "mean_difference": -0.002, "mean_absolute_difference_as_percent_of_the_mean_size": 0.5, "mean_absolute_difference_in_changes_between_members_as_percent_of_their_mean_size": 0.4}, "LAK against r²SCAN": {"on_each_member's_sign": {"agree": 3, "disagree": 0}, "on_each_pair's_order": {"agree": 3, "disagree": 0}, "mean_difference": 0.00467, "mean_absolute_difference_as_percent_of_the_mean_size": 1.3, "mean_absolute_difference_in_changes_between_members_as_percent_of_their_mean_size": 0.8}}}, {"quantity": "the least work of separation that was found, with the foreign atoms free to take either face, in J/m²", "methods_and_checks": ["Plane-wave DFT, at 0 K, with the other methods as single points. A join with foreign atoms is in the lowest form that was found with the conductors' faces free to rearrange, and not as a process would leave it. Leads of one conductor are aligned or twinned, so their clean join has no ordinary grain boundary and little or no resistance, whereas two conductors' has its own. Its values can differ twofold between nearly tied forms, or between repeats. The work of separation is the least that was found for a cut at the join, with the foreign atoms free to take any place on either face, so a fast crack may need more. The leads' atoms only relax after each such move, though that can rebuild a face. None comes from or goes to the bulk on parting, so the faces keep any vacancies of the join. Works of adhesion missed our lab check, on 12 similar pairs, nearly all with Cu. Clean cells at 0 K differed from the measurements, most of which were made hot, by 99% of their size on average (10 too high)."], "members": [{"member": "about 3 C atoms per nm²", "note": "It has 3.6 per nm². From the bottom up, the repeat's layers of atoms around the C are 9 Rh / 9 Rh / 1 C / 9 Rh / 1 C / 9 Rh / 9 Rh, with 2.2, 1.2, 1.1, 1.1, 1.2 and 2.2 Å between their mean heights. The plane there that the fewest bonds between the leads' atoms cross has 93% as many as in the lower crystal, counting a bond as fading from 2.77 to 3.09 Å.", "r²SCAN": 4.09, "PBEsol": 4.55, "RPBE": 3.31}, {"member": "about 7.5 C atoms per nm²", "note": "It has 7.1 per nm². From the bottom up, the repeat's layers of atoms around the C are 9 Rh / 9 Rh / 2 C / 9 Rh / 2 C / 9 Rh / 9 Rh, with 2.2, 1.2, 1.2, 1.2, 1.2 and 2.2 Å between their mean heights. The plane there that the fewest bonds between the leads' atoms cross has 72% as many as in the lower crystal, counting a bond as fading from 2.77 to 3.09 Å.", "r²SCAN": 3.78, "PBEsol": 4.25, "RPBE": 3.02}, {"member": "about 12 C atoms per nm²", "note": "It has 12.4 per nm². From the bottom up, the repeat's layers of atoms around the C are 9 Rh / 9 Rh / 4 C / 9 Rh / 3 C / 9 Rh / 9 Rh, with 2.2, 1.3, 1.3, 1.3, 1.2 and 2.2 Å between their mean heights. The plane there that the fewest bonds between the leads' atoms cross has 29% as many as in the lower crystal, counting a bond as fading from 2.77 to 3.09 Å.", "r²SCAN": 3.65, "PBEsol": 4.07, "RPBE": 2.87}], "agreement": {"margin": 0.05, "all methods": {"on_each_member's_sign": {"agree": 3, "disagree": 0}, "on_each_pair's_order": {"agree": 3, "disagree": 0}}, "PBEsol against r²SCAN": {"on_each_member's_sign": {"agree": 3, "disagree": 0}, "on_each_pair's_order": {"agree": 3, "disagree": 0}, "mean_difference": 0.45, "mean_absolute_difference_as_percent_of_the_mean_size": 11.7, "mean_absolute_difference_in_changes_between_members_as_percent_of_their_mean_size": 11.4}, "RPBE against r²SCAN": {"on_each_member's_sign": {"agree": 3, "disagree": 0}, "on_each_pair's_order": {"agree": 3, "disagree": 0}, "mean_difference": -0.773, "mean_absolute_difference_as_percent_of_the_mean_size": 20.1, "mean_absolute_difference_in_changes_between_members_as_percent_of_their_mean_size": 4.5}}}]}